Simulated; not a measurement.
{"formula": "VFeP", "space_group": "Pnma", "property": "orbital make-up of the electronic states", "method": {"name": "r²SCAN, with Löwdin's projections of the states", "program": "our DFT code", "known_error": "In our tests on 61 crystals, our DFT code and VASP agreed within 0.05 eV on a centre and 1 point on a share nine times in ten, but another choice of orbitals often changes a share by 10 to 60% of itself, and typically moves a centre by 0.1 eV, or by 0.3 for an early metal's d and 0.7 for a metal's p."}, "notes": ["Our DFT code projects the states on free atoms' orbitals, made orthogonal by Löwdin's method, and our own script averages over energy, so counts and shares are approximate.", "A shell's centre is the mean energy of the middle 80% of its filled states, over all its element's atoms, and its marks are the means around their 10% and 90% points. Its count includes its share of the bonds, so a formally empty shell has one too.", "Energies are from the Fermi level, and states are counted down to −12 eV, or −17 for V 3d and P 3p. A shell may have gaps between its marks, so its centre is a mean and needn't be a level. Weight in a distant band can pull a mark far out, and the centre too.", "Densities of states are of both spins, and are converged to about 5%, except beside narrow peaks and in dips. Those at the Fermi level are averaged over about 0.1 eV, so beside a steep edge they take in its tail.", "The rest of the states lies in shells that aren't named, such as most elements' outer s, or in no orbital, as between the atoms. Most metals' empty p shells aren't projected on, so their neighbours' counts and shares take in part of that weight."], "caution": "The crystal's structure or ground state is in some doubt; see the notes after the results.", "values": {"filled_shells": {"V 3d": {"electrons_per_atom": 4.0, "centre_eV": -2.43, "lower_mark_eV": -6.1, "upper_mark_eV": -0.5}, "Fe 3d": {"electrons_per_atom": 7.0, "centre_eV": -2.21, "lower_mark_eV": -5.2, "upper_mark_eV": -0.7}, "P 3p": {"electrons_per_atom": 3.7, "centre_eV": -5.62, "lower_mark_eV": -7.4, "upper_mark_eV": -3.4}}, "states_at_the_fermi_level_per_eV_per_atom": 0.24, "mean_states_per_eV_per_atom_in_ranges_from_the_fermi_level": {"−1.5 to 0 eV": 0.95, "−0.3 to 0 eV": 0.24, "0 to 0.3 eV": 0.86, "0 to 1.5 eV": 1.08}, "shares_at_the_fermi_level_percent": {"V 3d": 56, "Fe 3d": 38, "P 3p": 2, "the rest": 4}, "states_at_the_fermi_level_per_eV_per_atom_of_its_element": {"V 3d": 0.39, "Fe 3d": 0.27, "P 3p": 0.017}}, "structure": {"cell": {"a": 5.855, "b": 3.486, "c": 6.623}, "sites": [["V", "4c", 0.0234, 0.25, 0.1761], ["Fe", "4c", 0.1428, 0.25, 0.5628], ["P", "4c", 0.2707, 0.25, 0.8782]], "relaxed_in": "r²SCAN", "starting_structure": "a calculated one from the Materials Project"}, "ground_state": {"method": "r²SCAN", "program": "our DFT code", "energy_above_hull_meV_per_atom": 0, "magnetic_order": "antiferromagnetic"}, "notes_on_the_results": {"notes": ["Within 1.5 eV of the Fermi level the density of states, per eV and atom and averaged over about 0.1 eV, is highest (1.42) at +1.25 eV. Within 1.5 eV of the Fermi level it is lowest (0.19) at −0.05 eV.", "The remaining notes are on the crystal's structure and ground state.", "Learned potentials relaxed some other structures of this formula and put them higher, and DFT didn't calculate them, so one may still be lower.", "DFT often gives a metal weak moments that the real one lacks, so this one's may not be real."]}, "run_times": {"this_property": ["Our DFT code, r²SCAN single point with density of states (12 atoms, 360 k-points, 2,090-point k-mesh for the density of states, spin-polarised): 3.8 min on 16 vCPUs (AMD EPYC)."]}}